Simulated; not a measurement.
{"formula": "Ti8O15", "space_group": "P1", "property": "magnetic ordering temperature, exchange couplings and magnons", "method": {"name": "r²SCAN linear response, with a classical Monte Carlo", "program": "The DFT code and UppASD 6.0.2", "known_error": "On insulators it came within a fifth of the measured ordering temperature for 10 of 16 in our first test, but within a quarter for only 3 of 11 in a second, where it gave 0.5 to 5 times the measured one."}, "notes": ["These values belong to the calculated collinear order, which may well not be the real one, and another order would have others.", "The spins are turned slightly, with all the electrons free to relax, and the energy is mapped on E = −Σ J e·e over pairs of unit vectors, so a positive J favours parallel spins.", "The response is on a k-mesh of 126 points, with 472 empty bands and a smearing of 0.1 eV.", "The response leaves out the U with which the crystal was relaxed.", "The Curie–Weiss temperature is much rougher than an ordering temperature, and can have the wrong sign where couplings compete.", "An element's sites are numbered as they come in the structure.", "The remaining notes are on the crystal's structure and ground state.", "r²SCAN+U can choose the wrong magnetic order, or give one to a crystal that really has none.", "A U can give moments to a compound with one d electron that really has none, as it does the metal SrVO₃, and VO₂, whose ions really pair.", "With a U, an order of the d orbitals can distort a crystal far more than it really does."], "caution": "Some of these results are doubtful; see the notes after them.", "values": {"curie_temperature_K": null}, "structure": {"cell": {"a": 5.552, "b": 7.137, "c": 13.462, "alpha": 100.9, "beta": 96.44, "gamma": 108.39}, "sites": [["Ti", "1a", 0, 0, 0], ["Ti", "1a", 0.0015, 0.4931, 0.9955], ["Ti", "1a", 0.0241, 0.128, 0.6143], ["Ti", "1a", 0.0391, 0.632, 0.6126], ["Ti", "1a", 0.087, 0.2581, 0.2276], ["Ti", "1a", 0.0903, 0.7544, 0.2246], ["Ti", "1a", 0.3439, 0.2128, 0.8686], ["Ti", "1a", 0.3518, 0.7226, 0.8676], ["Ti", "1a", 0.3688, 0.3347, 0.4853], ["Ti", "1a", 0.3853, 0.846, 0.4844], ["Ti", "1a", 0.6289, 0.3081, 0.1317], ["Ti", "1a", 0.6385, 0.8076, 0.1267], ["Ti", "1a", 0.6861, 0.4284, 0.7415], ["Ti", "1a", 0.6932, 0.9263, 0.743], ["Ti", "1a", 0.7183, 0.5571, 0.3597], ["Ti", "1a", 0.7216, 0.0554, 0.3549], ["O", "1a", 0.012, 0.1737, 0.4696], ["O", "1a", 0.0504, 0.4799, 0.1498], ["O", "1a", 0.0674, 0.1035, 0.7526], ["O", "1a", 0.078, 0.7028, 0.3551], ["O", "1a", 0.1013, 0.2699, 0.9566], ["O", "1a", 0.1277, 0.8872, 0.5681], ["O", "1a", 0.2629, 0.9638, 0.9147], ["O", "1a", 0.2751, 0.5843, 0.5241], ["O", "1a", 0.2915, 0.1724, 0.1242], ["O", "1a", 0.3176, 0.7456, 0.7308], ["O", "1a", 0.355, 0.3794, 0.3419], ["O", "1a", 0.371, 0.6821, 0.0173], ["O", "1a", 0.3942, 0.308, 0.6234], ["O", "1a", 0.4351, 0.8842, 0.2261], ["O", "1a", 0.4497, 0.4758, 0.8315], ["O", "1a", 0.4509, 0.093, 0.4377], ["O", "1a", 0.596, 0.1724, 0.7863], ["O", "1a", 0.6177, 0.7848, 0.3957], ["O", "1a", 0.6445, 0.35, 0.9974], ["O", "1a", 0.6639, 0.5845, 0.2007], ["O", "1a", 0.6695, 0.9621, 0.5964], ["O", "1a", 0.7087, 0.8839, 0.8898], ["O", "1a", 0.7396, 0.5051, 0.4898], ["O", "1a", 0.7675, 0.2995, 0.2804], ["O", "1a", 0.77, 0.0803, 0.1007], ["O", "1a", 0.7911, 0.6814, 0.6998], ["O", "1a", 0.9286, 0.3742, 0.6543], ["O", "1a", 0.9406, 0.7604, 0.0723], ["O", "1a", 0.9495, 0.9718, 0.255], ["O", "1a", 0.9831, 0.5527, 0.8659]], "relaxed_in": "r²SCAN+U (U = 1.4 eV on Ti)", "starting_structure": "a measured one from the Crystallography Open Database"}, "ground_state": {"method": "r²SCAN+U", "program": "dft", "energy_above_hull_meV_per_atom": 6, "magnetic_order": "ferrimagnetic", "kind_of_order_is_decided_in_this_method": false}, "notes_on_the_results": {"notes": ["Since this calculation closes the gap, none of the figures below is given as a value.", "In this calculation it is a metal, although the ground state has a gap, so what follows are a metal's couplings and may be far from the insulator's. Its spins are Ti5 0.69, Ti14 1.04, Ti16 0.79 and Ti1 0.99 μB, with what they induce around them. The moments on Ti12 (0.15 μB) and Ti3 (0.12 μB) count as induced, and not as spins. Its k-mesh is coarser than usual, since the response on the usual one is too large for what a run is given here, so the couplings are less well converged.", "The chief couplings in meV, each with the first atom's number of such neighbours and how their spins lie: Ti5–Ti16 +16.7 (1 at 3.00 Å, opposed), −1.2 (1 at 4.50 Å, opposed), +0.6 (1 at 6.62 Å, opposed); Ti5–Ti1 −7.6 (1 at 3.16 Å, parallel), −2.8 (1 at 6.76 Å, parallel); Ti14–Ti1 +2.7 (1 at 3.55 Å, opposed); Ti16–Ti1 −2.6 (1 at 5.17 Å, opposed); Ti14–Ti16 +1.3 (1 at 5.49 Å, parallel). They are chosen by strength, number and nearness, and the strongest left out is Ti5–Ti5 +1.2 (2 at 5.55 Å, parallel).", "All of one atom's couplings add up to: Ti5 −22.0, Ti14 −1.78, Ti16 −11.0, Ti1 −10.8 meV. In such a sum each counts as positive where it favours this order. The model fades them out between 7 and 14 Å, and each sum is of the faded ones, though the chief couplings are given whole. In the model, parallel spins lie 8.2 meV per spin below this order, with the structure held.", "Cooled in UppASD, the model ends in another collinear order, 15 meV per spin below this order. In that state the Ti5–Ti16 pairs at 3.00 Å that are opposed in this order have a mean cosine of +1.00, and the Ti5–Ti1 pairs at 3.16 Å that are parallel in this order have a mean cosine of −1.00.", "In a classical Monte Carlo (UppASD) the cooled state orders at 21 K, against 86 K in mean field. That state isn't the collinear order that was calculated. Couplings from small turns may not hold so far from the calculated order, so they suggest only that turning some spins would lower it. Moments this small change their size as they turn, which the model leaves out, so the temperatures may be wrong by a factor of two or more. The Curie–Weiss temperature is +14 K. In a ferrimagnet the Curie–Weiss temperature describes only the susceptibility far above the transition, and says little about the transition itself.", "The remaining notes are on the crystal's structure and ground state.", "The crystal's relaxation began in space group P-1 with 46 atoms in the primitive cell, and didn't keep that symmetry.", "The magnetic order is undecided, since the runs disagree on how the lowest states rank.", "Against the structure on which the magnetic orders were first compared, the lowest one's relaxation shifts atoms by up to 0.06 Å."]}, "run_times": {"this_property": ["r²SCAN single point (46 atoms, 40 k-points, spin-polarised, light settings): 64 s on 16 vCPUs (AMD EPYC).", "r²SCAN single point with exchange couplings, out of memory (46 atoms, 216 k-points, spin-polarised): 15 s on 16 vCPUs (AMD EPYC).", "r²SCAN single point with exchange couplings (46 atoms, 126 k-points, spin-polarised): 2.4 h on 32 vCPUs (Intel Xeon).", "UppASD, classical Heisenberg Monte Carlo temperature scan with the model's ground state (4 spins and 187 couplings per cell, supercells of some thousands of spins): 30 s on 16 vCPUs (AMD EPYC).", "Together these used 78 vCPU-hours."]}}